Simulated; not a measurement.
{"subject": "Diffusion of V along the coincidence interface of Mo(001) with TiN(001)", "series": ["Solutes and the host's own atoms diffusing along the coincidence interface of Mo(001) with TiN(001), in which the moving element changes", "Diffusion of V along interfaces of Mo (bcc), in which the liner or cap changes"], "method": "Plane-wave PAW r²SCAN, at a cutoff of 510 eV, with no spin–orbit coupling, zero-point energy, tunnelling or entropy. The periodic cell has 146 sites and one defect, 8.9 Å from its images. Its size is fixed, as are the atoms at its second interface, 15.0 Å away through the Mo and 8.6 Å on the other side. The perfect crystal's cell has 128 sites, and meshes that are about as dense. A learned potential proposed the defect's forms and the hops between them, some of several atoms at once, from 4.5 Å into the Mo, where heights are negative, to 1.0 Å beyond the interface. The guest wasn't tried on the sites of the TiN or inside that, where it may lie lower. An optimiser of ours then relaxed on r²SCAN's forces the forms that might be lowest, and the forms and saddles of the lowest routes, aiming at 0.03 eV/Å, on 5 k-points and with a Gaussian smearing of 0.25 eV. It passed by those of the host's hops that the potential, corrected by the case's DFT results, put about 0.3 eV or more under their route's top. Hops in which atoms pass from site to site in a ring round the cell were left out. Each relaxed hop was traced from end to end, in steps that move no atom by more than about 1 Å, so a short one may have no points but its ends and its top. No frequencies were calculated. Each energy is a single point on 33 k-points, with a search for lower electronic states, extrapolated from a smearing of 0.15 eV. There the program solves a few k-points and interpolates to the rest, and the search's trials take a coarser mesh. The other methods are such single points on r²SCAN's deciding structures, on 33 k-points, scaled to their own volume of Mo: PBEsol (480 eV, lengths × 0.9932) and RPBE (480 eV, lengths × 1.008). Lengths, charges and moments are r²SCAN's. A route is a chain of hops that carries V on without end, at least partly along the named direction, and its migration barrier is its highest point over that defect's lowest form. A guest and its vacancy or extra atom travel together, within about half the cell's width, so routes on which they part are left out. Each activation energy counts from the lowest state in its own cell, so where the interface binds the mover it can have a higher one than the crystal and still carry more. An activation energy adds the cost of forming that defect from the lowest state of V in the same cell, with the host's atoms taken from or given to the perfect crystal.", "known_errors": "In random cases without a gap, a second search, twice as hard and on another potential, changed the easiest direction's value by 0.03 eV on average (2% of the mean value), and by over 0.1 eV in 4 of 32, and the other direction's by 0.02 eV on average (1% of the mean value), and by over 0.1 eV in 3 of 32. In tests, mostly of metals' grain boundaries, a new search in a cell of about twice the area changed the easiest direction's value by 0.15 eV on average (8% of the mean value), and by over 0.1 eV in 7 of 12, and the other direction's by 0.13 eV on average (6% of the mean value), and by over 0.1 eV in 3 of 11. One ordered boundary or interface at 0 K isn't a real one, which is more disordered and has many routes.", "lab_check": "This sort missed its lab check, of activation energies along wires' interfaces. Differences between liners or caps were off by 0.39 eV, or 128% of their measured size. Real liners and caps are often amorphous, and ours are crystals.", "clean_interface": {"method": "r²SCAN", "surface_cells_of_wire_and_partner": [8, 9], "angle_between_their_shortest_lattice_vectors_deg": 45.0, "wire_strain_percent": 0, "partner_principal_strains_percent": [-0.7, -0.7], "wire_thickness_A": 15.0, "partner_thickness_A": 8.7, "wire_atoms_in_a_full_layer": 8, "wire_atoms_added_at_the_interface": 2, "wires_outer_layers": [{"atoms": 10, "spacing_from_the_partners_first_layer_A": 2.23}], "pairs_across_the_interface": {"Mo-N": {"shortest_A": 2.03, "within_2.7_A": {"pairs_per_nm2": 11.3, "mean_A": 2.19}}, "Mo-Ti": {"shortest_A": 2.56, "within_3.77_A": {"pairs_per_nm2": 46.6, "mean_A": 3.04}}}, "work_of_separation_J_m2": 2.38, "parted_face": "The faces keep the interface's own arrangement or number of atoms, so they aren't both perfect.", "work_of_adhesion_against_a_perfect_face_J_m2": 2.26, "work_of_parting_one_layer_within_the_wire_J_m2": 4.89, "found_by": "learned potentials' searches over translations and the number of the wire's atoms, with the lowest forms relaxed in r²SCAN. The orientation and termination were chosen, and the interface was kept sharp."}, "doubts": ["Some of these results are doubtful; see the notes after them."], "in_the_perfect_crystal": [{"defect": "V on a site", "searched": {"PET-MAD": {"starts": 5, "forms": 1}, "r²SCAN": {"forms": 1}}, "forms": [{"form": "A", "V": {"neighbours_A": {"Mo": [2.71, 2.71, 2.71, 2.71, 2.71, 2.71, 2.71, 2.71, 3.14, 3.14, 3.14, 3.14, 3.14, 3.14]}, "next_atom_beyond_those_A": 4.45, "Voronoi_volume_A3": 15.4, "from_the_nearest_Mo_site_A": 0.0, "Bader_charge_e": 0.75, "moment_muB": 0.0}, "over_the_lowest_form_eV": {"r²SCAN": 0.0}}], "lowest_form_over_the_lowest_state_of_V_here_eV": {"r²SCAN": 0.0, "PBEsol": 0.0, "RPBE": 0.0}}, {"defect": "V in place of Mo, with one Mo vacancy", "searched": {"PET-MAD": {"starts": 25, "forms": 7, "paths": 17}, "r²SCAN": {"forms": 7, "paths": 2, "further_tops_looked_at": 2}}, "forms": [{"form": "A", "V": {"neighbours_A": {"Mo": [2.71, 2.71, 2.71, 2.71, 2.71, 2.71, 2.71, 2.71, 3.14, 3.14, 3.14, 3.14, 3.14, 3.14]}, "next_atom_beyond_those_A": 4.45, "Voronoi_volume_A3": 15.4, "from_the_nearest_Mo_site_A": 0.0, "Bader_charge_e": 0.74, "moment_muB": 0.0}, "emptiest_Mo_site_before_it_was_emptied": {"neighbours_A": {"Mo": [2.73, 2.73, 2.73, 2.73, 2.73, 2.73, 2.73, 2.73, 3.15, 3.15, 3.15, 3.15, 3.15, 3.15]}, "next_atom_beyond_those_A": 4.46, "Voronoi_volume_A3": 15.6}, "nearest_atom_to_that_site_now_A": 2.71, "V_to_that_A": 7.04, "over_the_lowest_form_eV": {"r²SCAN": 0.0}}, {"form": "B", "V": {"neighbours_A": {"Mo": [2.71, 2.71, 2.71, 2.71, 2.71, 2.71, 2.71, 2.73, 3.13, 3.13, 3.13, 3.13, 3.13, 3.15]}, "next_atom_beyond_those_A": 4.45, "Voronoi_volume_A3": 15.4, "from_the_nearest_Mo_site_A": 0.0, "Bader_charge_e": 0.75, "moment_muB": 0.0}, "emptiest_Mo_site_before_it_was_emptied": {"neighbours_A": {"Mo": [2.73, 2.73, 2.73, 2.73, 2.73, 2.73, 2.73, 2.73, 3.15, 3.15, 3.15, 3.15, 3.15, 3.15]}, "next_atom_beyond_those_A": 4.46, "Voronoi_volume_A3": 15.6}, "nearest_atom_to_that_site_now_A": 2.71, "V_to_that_A": 5.23, "over_the_lowest_form_eV": {"r²SCAN": 0.01}}, {"form": "C", "V": {"neighbours_A": {"Mo": [2.71, 2.71, 2.71, 2.71, 2.71, 2.71, 2.71, 2.71, 3.13, 3.13, 3.13, 3.13, 3.14, 3.14]}, "next_atom_beyond_those_A": 4.45, "Voronoi_volume_A3": 15.4, "from_the_nearest_Mo_site_A": 0.0, "Bader_charge_e": 0.75, "moment_muB": 0.0}, "emptiest_Mo_site_before_it_was_emptied": {"neighbours_A": {"Mo": [2.73, 2.73, 2.73, 2.73, 2.73, 2.73, 2.73, 2.73, 3.15, 3.15, 3.15, 3.15, 3.15, 3.15]}, "next_atom_beyond_those_A": 4.46, "Voronoi_volume_A3": 15.6}, "nearest_atom_to_that_site_now_A": 2.71, "V_to_that_A": 4.45, "over_the_lowest_form_eV": {"r²SCAN": 0.04}}, {"form": "D", "V": {"neighbours_A": {"Mo": [2.7, 2.7, 2.7, 2.7, 2.7, 2.7, 2.72, 3.12, 3.12, 3.12, 3.14, 3.14, 3.14]}, "next_atom_beyond_those_A": 4.44, "Voronoi_volume_A3": 16.8, "from_the_nearest_Mo_site_A": 0.0, "Bader_charge_e": 0.75, "moment_muB": 0.0}, "emptiest_Mo_site_before_it_was_emptied": {"neighbours_A": {"Mo": [2.73, 2.73, 2.73, 2.73, 2.73, 2.73, 2.73, 2.73, 3.15, 3.15, 3.15, 3.15, 3.15, 3.15]}, "next_atom_beyond_those_A": 4.46, "Voronoi_volume_A3": 15.6}, "nearest_atom_to_that_site_now_A": 2.69, "V_to_that_A": 2.73, "over_the_lowest_form_eV": {"r²SCAN": 0.18}}], "lowest_form_over_the_lowest_state_of_V_here_eV": {"r²SCAN": 3.07, "PBEsol": 2.99, "RPBE": 2.77}, "main_hops": [{"hop": 1, "between_forms": ["D", "one that isn't listed"], "atoms_that_move_A": [["Mo", 2.67]], "Mo_at_the_top": {"neighbours_A": {"Mo": [2.62, 2.63, 2.68, 2.72, 2.73], "V": [2.68]}, "next_atom_beyond_those_A": 3.17, "Voronoi_volume_A3": 19.2, "Bader_charge_e": 0.06, "moment_muB": 0.0}, "top_over_the_lowest_form_eV": {"r²SCAN": 1.44}}, {"hop": 2, "between_forms": ["D", "D"], "atoms_that_move_A": [["V", 2.73]], "V_at_the_top": {"neighbours_A": {"Mo": [2.64, 2.64, 2.64, 2.65, 2.65, 2.65]}, "next_atom_beyond_those_A": 3.37, "Voronoi_volume_A3": 19.1, "Bader_charge_e": 0.76, "moment_muB": 0.6}, "top_over_its_two_ends_eV": {"r²SCAN": [1.33, 1.33]}, "top_over_the_lowest_form_eV": {"r²SCAN": 1.51}}], "lowest_route_in_any_direction": {"hops_in_a_repeat": 5, "repeat_A": 2.74, "highest_hop": 2, "migration_barrier_eV": {"r²SCAN": 1.51, "PBEsol": 1.41, "RPBE": 1.32}}}, {"defect": "V as an interstitial, or on a site beside an interstitial Mo atom", "not_calculated": "The learned potential put this defect's forms, and any routes that it found, over 1 eV above another's."}], "at_the_interface": [{"defect": "V on a site", "searched": {"PET-MAD": {"starts": 29, "forms": 13}, "r²SCAN": {"forms": 4}}, "forms": [{"form": "A", "V": {"height_A": -0.77, "neighbours_A": {"N": [1.94]}, "next_atom_beyond_those_A": 2.48, "Voronoi_volume_A3": 14.3, "from_the_nearest_Mo_site_A": 0.08, "Bader_charge_e": 0.64, "moment_muB": 0.0}, "over_the_lowest_form_eV": {"r²SCAN": 0.0}}], "lowest_form_over_the_lowest_state_of_V_here_eV": {"r²SCAN": 0.0, "PBEsol": 0.0, "RPBE": 0.0}}, {"defect": "V in place of Mo, with one Mo vacancy", "searched": {"PET-MAD": {"starts": 197, "forms": 226, "paths": 736}, "r²SCAN": {"forms": 34, "paths": 17, "further_tops_looked_at": 15}}, "forms": [{"form": "A", "V": {"height_A": -0.77, "neighbours_A": {"N": [1.93]}, "next_atom_beyond_those_A": 2.46, "Voronoi_volume_A3": 14.2, "from_the_nearest_Mo_site_A": 0.08, "Bader_charge_e": 0.65, "moment_muB": 0.0}, "emptiest_Mo_site_before_it_was_emptied": {"height_A": -1.83, "neighbours_A": {"Ti": [2.56], "Mo": [2.6, 2.61, 2.61, 2.61, 2.74, 2.86, 2.86, 2.86, 2.86]}, "next_atom_beyond_those_A": 3.54, "Voronoi_volume_A3": 15.3}, "nearest_atom_to_that_site_now_A": 2.48, "V_to_that_A": 4.76, "over_the_lowest_form_eV": {"r²SCAN": 0.0}}, {"form": "B", "V": {"height_A": -1.25, "neighbours_A": {"N": [2.33], "Mo": [2.56, 2.59, 2.62, 2.89, 2.9, 3.0, 3.06], "Ti": [2.72]}, "next_atom_beyond_those_A": 3.23, "Voronoi_volume_A3": 16.1, "from_the_nearest_Mo_site_A": 0.13, "Bader_charge_e": 0.67, "moment_muB": 0.83}, "emptiest_Mo_site_before_it_was_emptied": {"height_A": -0.82, "neighbours_A": {"N": [2.04]}, "next_atom_beyond_those_A": 2.52, "Voronoi_volume_A3": 15.1}, "nearest_atom_to_that_site_now_A": 1.64, "V_to_that_A": 4.14, "host_atoms_well_off_their_sites": 1, "over_the_lowest_form_eV": {"r²SCAN": 0.81}}, {"form": "C", "V": {"height_A": -1.27, "neighbours_A": {"N": [2.35], "Mo": [2.56, 2.6, 2.61, 2.88, 2.88, 3.0, 3.05], "Ti": [2.72]}, "next_atom_beyond_those_A": 3.22, "Voronoi_volume_A3": 16.1, "from_the_nearest_Mo_site_A": 0.16, "Bader_charge_e": 0.66, "moment_muB": 0.86}, "emptiest_Mo_site_before_it_was_emptied": {"height_A": -0.82, "neighbours_A": {"N": [2.03]}, "next_atom_beyond_those_A": 2.51, "Voronoi_volume_A3": 15.1}, "nearest_atom_to_that_site_now_A": 1.63, "V_to_that_A": 4.14, "host_atoms_well_off_their_sites": 1, "over_the_lowest_form_eV": {"r²SCAN": 0.85}}, {"form": "D", "V": {"height_A": -0.85, "neighbours_A": {"N": [1.97]}, "next_atom_beyond_those_A": 2.44, "Voronoi_volume_A3": 16.5, "from_the_nearest_Mo_site_A": 0.08, "Bader_charge_e": 0.67, "moment_muB": 0.0}, "emptiest_Mo_site_before_it_was_emptied": {"height_A": -1.19, "neighbours_A": {"N": [2.3], "Mo": [2.6, 2.61, 2.67, 2.67, 2.86], "Ti": [2.78]}, "next_atom_beyond_those_A": 3.15, "Voronoi_volume_A3": 16.3}, "nearest_atom_to_that_site_now_A": 2.42, "V_to_that_A": 2.66, "over_the_lowest_form_eV": {"r²SCAN": 1.39}}, {"form": "E", "V": {"height_A": -1.11, "neighbours_A": {"N": [2.19], "Mo": [2.52, 2.58, 2.63, 2.76, 2.85], "Ti": [2.69]}, "next_atom_beyond_those_A": 3.12, "Voronoi_volume_A3": 15.7, "from_the_nearest_Mo_site_A": 0.08, "Bader_charge_e": 0.69, "moment_muB": 0.0}, "emptiest_Mo_site_before_it_was_emptied": {"height_A": -1.19, "neighbours_A": {"N": [2.3], "Mo": [2.6, 2.61, 2.67, 2.67, 2.86], "Ti": [2.78]}, "next_atom_beyond_those_A": 3.15, "Voronoi_volume_A3": 16.3}, "nearest_atom_to_that_site_now_A": 2.42, "V_to_that_A": 3.97, "over_the_lowest_form_eV": {"r²SCAN": 1.57}}], "lowest_form_over_the_lowest_state_of_V_here_eV": {"r²SCAN": 0.38, "PBEsol": 0.43, "RPBE": 0.33}, "main_hops": [{"hop": 1, "between_forms": ["B", "D"], "atoms_that_move_A": [["V", 2.61], ["Mo", 1.61]], "V_at_the_top": {"height_A": -0.92, "neighbours_A": {"N": [2.15], "Mo": [2.36, 2.54, 2.73], "Ti": [2.52]}, "next_atom_beyond_those_A": 2.94, "Voronoi_volume_A3": 16.4, "Bader_charge_e": 0.61, "moment_muB": -0.0}, "top_over_its_two_ends_eV": {"r²SCAN": [1.14, 0.56]}, "top_over_the_lowest_form_eV": {"r²SCAN": 1.95}}, {"hop": 2, "between_forms": ["one that isn't listed", "B"], "atoms_that_move_A": [["Mo", 2.41], ["Mo", 1.14]], "Mo_at_the_top": {"height_A": -0.95, "neighbours_A": {"N": [2.2], "Mo": [2.38]}, "next_atom_beyond_those_A": 2.69, "Voronoi_volume_A3": 18.1, "Bader_charge_e": 0.05, "moment_muB": -0.0}, "top_over_the_lowest_form_eV": {"r²SCAN": 2.01}}, {"hop": 3, "between_forms": ["E", "C"], "atoms_that_move_A": [["Mo", 2.42], ["Mo", 1.16]], "Mo_at_the_top": {"height_A": -0.95, "neighbours_A": {"N": [2.18], "Mo": [2.38]}, "next_atom_beyond_those_A": 2.69, "Voronoi_volume_A3": 18.0, "Bader_charge_e": 0.05, "moment_muB": 0.0}, "top_over_its_two_ends_eV": {"r²SCAN": [0.47, 1.18]}, "top_over_the_lowest_form_eV": {"r²SCAN": 2.04}}], "lowest_route_along_[010]": {"hops_in_a_repeat": 26, "repeat_A": {"[010]": 6.3, "[-100]": 6.3}, "highest_hop": 3, "migration_barrier_eV": {"r²SCAN": 2.04, "PBEsol": 2.05, "RPBE": 1.84}}, "lowest_route_along_[-100]": {"hops_in_a_repeat": 26, "repeat_A": {"[010]": 6.3, "[-100]": 6.3}, "highest_hop": 3, "migration_barrier_eV": {"r²SCAN": 2.04, "PBEsol": 2.05, "RPBE": 1.84}}}, {"defect": "V as an interstitial, or on a site beside an interstitial Mo atom", "searched": {"PET-MAD": {"starts": 259, "forms": 134, "paths": 798}, "r²SCAN": {"forms": 13, "paths": 6, "further_tops_looked_at": 12}}, "forms": [{"form": "A", "V": {"height_A": -1.92, "neighbours_A": {"Mo": [2.27, 2.37, 2.38, 2.53, 2.54, 2.75, 2.82, 2.83, 2.83], "Ti": [3.0]}, "next_atom_beyond_those_A": 3.68, "Voronoi_volume_A3": 13.1, "from_the_nearest_Mo_site_A": 1.28, "Bader_charge_e": 0.34, "moment_muB": 0.0}, "host_atoms_well_off_their_sites": 1, "over_the_lowest_form_eV": {"r²SCAN": 0.0}}, {"form": "B", "V": {"height_A": -1.92, "neighbours_A": {"Mo": [2.27, 2.38, 2.38, 2.54, 2.54, 2.75, 2.82, 2.83, 2.83], "Ti": [3.01]}, "next_atom_beyond_those_A": 3.68, "Voronoi_volume_A3": 13.1, "from_the_nearest_Mo_site_A": 1.3, "Bader_charge_e": 0.34, "moment_muB": 0.0}, "host_atoms_well_off_their_sites": 1, "over_the_lowest_form_eV": {"r²SCAN": 0.01}}, {"form": "C", "V": {"height_A": -0.66, "neighbours_A": {"N": [1.94], "Mo": [2.3, 2.4, 2.64], "Ti": [2.55]}, "next_atom_beyond_those_A": 2.71, "Voronoi_volume_A3": 13.3, "from_the_nearest_Mo_site_A": 1.17, "Bader_charge_e": 0.6, "moment_muB": 0.0}, "host_atoms_well_off_their_sites": 1, "over_the_lowest_form_eV": {"r²SCAN": 0.32}}, {"form": "D", "V": {"height_A": -0.56, "neighbours_A": {"N": [1.89]}, "next_atom_beyond_those_A": 2.29, "Voronoi_volume_A3": 12.2, "from_the_nearest_Mo_site_A": 0.63, "Bader_charge_e": 0.39, "moment_muB": 0.0}, "Mo_atom_farthest_off_a_site": {"height_A": -1.82, "neighbours_A": {"V": [2.29], "Mo": [2.42, 2.54, 2.62, 2.68, 2.7, 2.9, 2.9, 2.98], "Ti": [3.05]}, "next_atom_beyond_those_A": 3.38, "Voronoi_volume_A3": 14.6, "from_the_nearest_Mo_site_A": 1.68}, "V_to_that_A": 2.29, "host_atoms_well_off_their_sites": 2, "over_the_lowest_form_eV": {"r²SCAN": 0.99}}], "lowest_form_over_the_lowest_state_of_V_here_eV": {"r²SCAN": 1.6, "PBEsol": 1.45, "RPBE": 1.53}, "main_hops": [{"hop": 1, "between_forms": ["C", "D"], "atoms_that_move_A": [["V", 2.94], ["Mo", 1.68], ["Mo", 0.81]], "V_at_the_top": {"height_A": -0.62, "neighbours_A": {"N": [2.01], "Mo": [2.3, 2.33], "Ti": [2.42]}, "next_atom_beyond_those_A": 2.67, "Voronoi_volume_A3": 13.6, "Bader_charge_e": 0.66, "moment_muB": 0.0}, "top_over_its_two_ends_eV": {"r²SCAN": [1.72, 1.05]}, "top_over_the_lowest_form_eV": {"r²SCAN": 2.04}}], "lowest_route_along_[010]": {"hops_in_a_repeat": 9, "repeat_A": {"[010]": 6.3, "[-100]": 6.3}, "highest_hop": 1, "migration_barrier_eV": {"r²SCAN": 2.04, "PBEsol": 2.09, "RPBE": 1.88}}, "lowest_route_along_[-100]": {"hops_in_a_repeat": 9, "repeat_A": {"[010]": 6.3, "[-100]": 6.3}, "highest_hop": 1, "migration_barrier_eV": {"r²SCAN": 2.04, "PBEsol": 2.09, "RPBE": 1.88}}}], "result": {"in the perfect crystal": {"carried_in_r²SCAN_by": "V in place of Mo, with one Mo vacancy", "activation_energy_eV": {"r²SCAN": 4.58, "PBEsol": 4.4, "RPBE": 4.09}}, "along [010]": {"carried_in_r²SCAN_by": "V in place of Mo, with one Mo vacancy", "activation_energy_eV": {"r²SCAN": 2.42, "PBEsol": 2.48, "RPBE": 2.17}}, "along [-100]": {"carried_in_r²SCAN_by": "V in place of Mo, with one Mo vacancy", "activation_energy_eV": {"r²SCAN": 2.42, "PBEsol": 2.48, "RPBE": 2.17}}, "segregation_energy_eV_negative_if_bound": {"r²SCAN": -0.21, "PBEsol": -0.19, "RPBE": -0.16}, "easiest_top_over_the_lowest_state_in_the_perfect_crystal_eV": {"r²SCAN": 2.21, "PBEsol": 2.29, "RPBE": 2.01}, "easiest_direction_less_the_perfect_crystal_eV": {"r²SCAN": -2.16, "PBEsol": -1.92, "RPBE": -1.92}, "agreement": "The methods agree on the sign. In r²SCAN, PBEsol and RPBE the activation energy is lower along the interface. They span 0.24 eV, or 11% of the largest.", "with_the_segregation_energy_counted": {"about": "That difference plus the segregation energy is the change in the activation energy of the flux of V, while it's dilute and in equilibrium with the perfect crystal. A strongly bound one soon fills its sites, and then gains less.", "easiest_direction_less_the_perfect_crystal_eV": {"r²SCAN": -2.37, "PBEsol": -2.11, "RPBE": -2.09}, "agreement": "The methods agree on the sign. In r²SCAN, PBEsol and RPBE that flux has a lower activation energy along the interface. They span 0.28 eV, or 12% of the largest."}, "log10_rates": {"about": "The common logarithm of (kT/h) exp(−E/kT), per second, with that activation energy as E. The prefactor is assumed, and entropies and correlation are left out, so it may be off by a few powers of ten.", "at_100_C": {"easiest direction": {"r²SCAN": -19.8, "PBEsol": -20.6, "RPBE": -16.4, "spread": 4.2}, "perfect crystal": {"r²SCAN": -49.0, "PBEsol": -46.5, "RPBE": -42.3, "spread": 6.7}}, "at_400_C": {"easiest direction": {"r²SCAN": -5.0, "PBEsol": -5.4, "RPBE": -3.1, "spread": 2.3}, "perfect crystal": {"r²SCAN": -21.1, "PBEsol": -19.8, "RPBE": -17.5, "spread": 3.6}}}}, "structures": {"of": "V in place of Mo, with one Mo vacancy, at the interface, relaxed in r²SCAN", "cell_A": [[6.3013, 6.3013, 0.0], [-6.3013, 6.3013, 0.0], [-0.3913, -0.3913, 23.6406]], "interface_at_z_A": 11.82, "symbols": "Ti N Ti N Ti N Ti N Ti N Ti N Ti N Ti N Ti N Mo Mo Mo Mo Mo Mo Mo Mo Ti N Ti N Ti N Ti N Ti N Ti N Ti N Ti N Ti N Ti N Ti N Ti N Ti N Ti N Ti N Ti N Ti N Ti N Ti N Ti N Ti N Ti N Ti N Ti N Ti N Ti N Ti N Mo Mo Mo Mo Mo Mo Mo Mo Mo Mo Mo Mo Mo Mo Mo Mo Mo Mo Mo Mo Mo Mo Mo Mo Mo Mo Mo Mo Mo Mo Mo Mo Mo Mo Mo Mo Mo Mo Mo Mo Mo Mo Mo Mo Mo Mo Mo Mo Mo Mo Mo Mo Mo Mo Mo Mo Mo Mo Mo Mo Mo Mo Mo Mo V", "lowest_form_A": [[6.43, -4.07, 19.22], [6.33, -6.25, 19.46], [2.11, 0.07, 19.35], [2.19, -2.01, 19.34], [4.27, -2.09, 19.35], [4.25, -4.17, 19.46], [10.57, 0.07, 19.35], [10.54, -2.02, 19.36], [6.41, 4.2, 19.25], [6.34, 2.15, 19.35], [8.4, 2.21, 19.25], [8.48, 0.04, 19.36], [8.42, -2.08, 19.26], [2.19, 2.15, 19.35], [4.27, 2.18, 19.27], [4.27, 0.07, 19.15], [6.38, 0.07, 19.27], [6.35, -2.0, 19.35], [5.86, 5.15, 21.56], [5.78, -4.72, 21.58], [9.35, 1.66, 21.56], [2.71, -1.48, 21.5], [2.71, 1.81, 21.5], [9.28, -1.22, 21.51], [6.01, -1.49, 21.5], [6.02, 1.83, 21.51], [6.36, 2.17, 12.79], [6.35, 0.05, 12.76], [8.4, 0.12, 12.97], [8.46, -2.04, 13.02], [4.31, 4.21, 12.96], [4.24, 2.16, 12.74], [4.3, 0.12, 12.95], [4.25, -2.03, 12.99], [6.35, -2.09, 12.97], [6.35, -4.14, 12.88], [8.4, -4.13, 12.98], [2.15, 0.06, 12.98], [2.09, -2.09, 12.96], [8.47, 2.17, 12.77], [4.3, -4.13, 12.97], [10.55, 0.06, 13.02], [6.35, -6.18, 12.97], [6.35, 4.28, 12.76], [6.36, 0.07, 15.0], [6.35, -2.03, 15.06], [8.46, -2.04, 15.05], [2.16, 2.16, 15.06], [4.26, 2.16, 15.0], [4.26, 0.06, 15.02], [4.25, -2.04, 15.02], [4.25, -4.14, 15.07], [6.35, -4.14, 15.11], [0.05, 0.06, 15.08], [2.15, 0.06, 15.02], [2.15, -2.04, 15.05], [8.45, 2.16, 15.03], [8.46, 0.07, 15.05], [10.56, 0.06, 15.05], [10.56, -2.04, 15.05], [6.36, 4.26, 15.03], [6.36, 2.16, 14.95], [6.34, -2.02, 17.19], [6.36, -4.14, 17.18], [2.18, 2.14, 17.19], [2.14, 0.06, 17.2], [4.25, 0.05, 17.18], [4.25, -2.05, 17.19], [4.25, -4.16, 17.24], [10.56, 0.07, 17.22], [6.34, -6.24, 17.24], [6.36, 4.26, 17.16], [2.17, -2.02, 17.18], [8.46, 2.16, 17.16], [8.48, 0.06, 17.2], [8.46, -2.04, 17.18], [10.56, -2.01, 17.2], [4.26, 2.17, 17.16], [6.34, 2.15, 17.16], [6.36, 0.06, 17.16], [1.26, 0.19, 23.04], [7.54, -2.96, 23.0], [4.39, -2.94, 23.04], [4.39, 0.19, 22.96], [4.4, 3.32, 23.0], [10.69, 0.18, 23.19], [7.52, 0.19, 23.0], [7.54, 3.33, 23.01], [3.22, 2.15, 0.99], [9.5, -1.01, 1.01], [6.36, -0.99, 0.99], [6.36, 2.15, 1.0], [6.37, 5.29, 1.01], [6.37, -4.14, 1.01], [9.5, 2.16, 1.01], [3.22, -0.99, 1.01], [4.79, 3.72, 2.56], [11.09, 0.57, 2.61], [7.93, 0.57, 2.56], [7.94, 3.72, 2.56], [1.64, 0.57, 2.56], [7.94, -2.57, 2.55], [4.79, -2.57, 2.56], [4.79, 0.58, 2.54], [9.51, 2.15, 4.17], [3.22, -1.0, 4.19], [6.37, 5.29, 4.17], [6.37, -4.15, 4.15], [6.36, -0.99, 4.16], [6.36, 2.15, 4.19], [3.22, 2.15, 4.17], [9.51, -1.0, 4.19], [4.78, -2.57, 5.72], [4.8, 0.58, 5.74], [1.65, 0.56, 5.72], [7.96, -2.57, 5.72], [7.94, 0.57, 5.74], [7.94, 3.72, 5.74], [4.79, 3.72, 5.75], [11.08, 0.56, 5.73], [6.37, -0.96, 7.32], [6.36, 2.15, 7.37], [3.27, 2.15, 7.33], [9.52, -1.01, 7.39], [9.47, 2.15, 7.32], [3.22, -1.01, 7.39], [6.37, 5.25, 7.33], [6.38, -4.16, 7.23], [7.97, 0.54, 8.94], [7.97, 3.75, 8.94], [4.76, 3.76, 8.96], [11.22, 0.69, 8.77], [4.91, -2.7, 8.77], [4.76, 0.54, 8.94], [1.56, 0.66, 8.8], [7.83, -2.7, 8.77], [9.11, 2.17, 10.64], [6.4, 4.95, 10.64], [6.42, -4.21, 10.58], [6.35, -0.6, 10.64], [3.56, 2.12, 10.63], [10.42, -0.08, 11.0], [4.07, -1.86, 10.98], [8.6, -1.9, 11.0], [2.25, -0.04, 11.06]], "top_of_the_easiest_route_A": [[6.43, -4.07, 19.22], [6.33, -6.25, 19.46], [2.11, 0.07, 19.35], [2.19, -2.01, 19.34], [4.27, -2.09, 19.35], [4.25, -4.17, 19.46], [10.57, 0.07, 19.35], [10.54, -2.02, 19.36], [6.41, 4.2, 19.25], [6.34, 2.15, 19.35], [8.4, 2.21, 19.25], [8.48, 0.04, 19.36], [8.42, -2.08, 19.26], [2.19, 2.15, 19.35], [4.27, 2.18, 19.27], [4.27, 0.07, 19.15], [6.38, 0.07, 19.27], [6.35, -2.0, 19.35], [5.86, 5.15, 21.56], [5.78, -4.72, 21.58], [9.35, 1.66, 21.56], [2.71, -1.48, 21.5], [2.71, 1.81, 21.5], [9.28, -1.22, 21.51], [6.01, -1.49, 21.5], [6.02, 1.83, 21.51], [6.43, 2.25, 12.88], [6.38, 0.09, 12.82], [8.38, 0.11, 12.95], [8.48, -2.01, 12.98], [4.36, 4.21, 12.96], [4.32, 2.21, 12.98], [4.37, 0.19, 12.95], [4.26, -1.97, 12.96], [6.36, -2.02, 12.9], [6.36, -4.08, 12.9], [8.47, -4.06, 13.01], [2.2, 0.17, 12.97], [2.14, -1.94, 12.93], [8.51, 2.22, 12.84], [4.3, -4.09, 12.95], [10.58, 0.1, 13.02], [6.41, -6.15, 12.92], [6.41, 4.36, 12.81], [6.39, 0.1, 15.05], [6.37, -2.0, 15.04], [8.48, -2.0, 15.04], [2.18, 2.2, 15.08], [4.3, 2.2, 15.08], [4.28, 0.1, 15.03], [4.27, -2.0, 15.01], [4.27, -4.1, 15.06], [6.36, -4.11, 15.1], [0.08, 0.1, 15.06], [2.19, 0.11, 15.03], [2.18, -1.99, 15.04], [8.48, 2.2, 15.04], [8.48, 0.1, 15.04], [10.58, 0.1, 15.03], [10.59, -2.0, 15.06], [6.39, 4.31, 15.05], [6.39, 2.2, 15.02], [6.35, -2.0, 17.2], [6.36, -4.12, 17.18], [2.18, 2.16, 17.19], [2.16, 0.08, 17.2], [4.26, 0.06, 17.19], [4.27, -2.03, 17.19], [4.26, -4.14, 17.24], [10.58, 0.08, 17.22], [6.35, -6.22, 17.24], [6.37, 4.28, 17.17], [2.19, -2.0, 17.18], [8.47, 2.18, 17.17], [8.5, 0.08, 17.2], [8.47, -2.02, 17.17], [10.57, -1.99, 17.21], [4.27, 2.19, 17.2], [6.36, 2.17, 17.17], [6.38, 0.08, 17.18], [1.25, 0.16, 23.04], [7.52, -2.99, 23.0], [4.37, -2.96, 23.04], [4.37, 0.16, 22.96], [4.38, 3.3, 23.0], [10.67, 0.16, 23.18], [7.51, 0.17, 23.0], [7.52, 3.3, 23.0], [3.19, 2.1, 0.99], [9.46, -1.06, 0.99], [6.32, -1.03, 0.99], [6.31, 2.09, 0.99], [6.33, 5.24, 1.01], [6.34, -4.19, 1.01], [9.46, 2.1, 1.01], [3.18, -1.04, 0.99], [4.73, 3.64, 2.56], [11.03, 0.5, 2.59], [7.88, 0.5, 2.55], [7.88, 3.65, 2.55], [1.59, 0.5, 2.55], [7.89, -2.65, 2.54], [4.73, -2.64, 2.55], [4.74, 0.5, 2.53], [9.43, 2.05, 4.16], [3.14, -1.1, 4.14], [6.29, 5.19, 4.16], [6.3, -4.25, 4.14], [6.3, -1.09, 4.15], [6.29, 2.04, 4.16], [3.15, 2.05, 4.16], [9.44, -1.1, 4.17], [4.71, -2.7, 5.68], [4.7, 0.45, 5.73], [1.56, 0.44, 5.69], [7.87, -2.69, 5.71], [7.86, 0.44, 5.74], [7.85, 3.59, 5.72], [4.69, 3.6, 5.76], [11.0, 0.44, 5.71], [6.29, -1.12, 7.32], [6.24, 2.0, 7.32], [3.13, 1.96, 7.33], [9.42, -1.16, 7.36], [9.37, 2.0, 7.31], [3.12, -1.18, 7.29], [6.26, 5.1, 7.3], [6.26, -4.3, 7.22], [7.89, 0.38, 8.97], [7.82, 3.57, 8.87], [4.57, 3.64, 9.06], [11.11, 0.56, 8.75], [4.76, -2.8, 8.75], [4.57, 0.33, 8.92], [1.44, 0.31, 8.79], [7.75, -2.88, 8.78], [9.04, 2.16, 10.68], [2.52, 0.65, 10.87], [6.43, 4.96, 10.57], [6.22, -4.18, 10.61], [6.07, 1.92, 10.15], [10.4, -0.1, 11.01], [3.99, -1.85, 10.92], [8.62, -2.01, 10.91], [6.32, -0.93, 10.4]]}, "notes_on_the_results": {"doubts": ["For V as an interstitial, or on a site beside an interstitial Mo atom, at the interface: at its highest point in either direction the two sides have sheared by 0.5 Å, which one defect couldn't do to a wide interface, so that barrier may depend on the cell's width."]}, "run_times": ["search for forms and paths on the learned potential PET-MAD, 28 runs (127 to 147 atoms): 2 to 2,336 s each on 8 vCPUs (AMD EPYC, AMD EPYC 9755, Intel Xeon).", "search for forms and paths on the learned potential PET-MAD, 2 runs (145 to 147 atoms): 7,497 to 10,048 s each on 16 vCPUs (AMD EPYC 9755).", "force constants on the learned potential PET-MAD, from which DFT's optimiser starts, 28 runs (145 to 147 atoms): 58 to 326 s each on 8 vCPUs (AMD EPYC 9755).", "r²SCAN relaxations of forms, paths and saddles in the DFT code, 34 runs (145 to 147 atoms): 30 to 543 s each on one H100.", "r²SCAN single point, with a search for lower electronic states, in the DFT code, 21 runs (127 to 147 atoms): 26 to 66 s each on one H100.", "PBEsol stresses of the perfect crystal, for its lattice, in the DFT code (1 atoms): 5 s on 16 vCPUs (AMD EPYC).", "PBEsol single point, with a search for lower electronic states, in the DFT code, 11 runs (127 to 147 atoms): 25 to 43 s each on one H100.", "RPBE stresses of the perfect crystal, for its lattice, in the DFT code (1 atoms): 4 s on 16 vCPUs (AMD EPYC).", "RPBE single point, with a search for lower electronic states, in the DFT code, 11 runs (127 to 147 atoms): 20 to 41 s each on one H100.", "r²SCAN single point, with a search for lower electronic states, in the DFT code (146 atoms): 46 s on one H200.", "PBEsol single point, with a search for lower electronic states, in the DFT code (146 atoms): 37 s on one H200.", "RPBE single point, with a search for lower electronic states, in the DFT code (146 atoms): 33 s on one H200.", "r²SCAN relaxations of forms, paths and saddles in the DFT code, 9 runs (127 to 128 atoms): 679 to 3,929 s each on 16 vCPUs (AMD EPYC 9755, Intel Xeon 6975P-C).", "r²SCAN single point, with a search for lower electronic states, in the DFT code (128 atoms): 387 s on 16 vCPUs (AMD EPYC).", "PBEsol single point, with a search for lower electronic states, in the DFT code (128 atoms): 217 s on 16 vCPUs (AMD EPYC).", "RPBE single point, with a search for lower electronic states, in the DFT code (128 atoms): 160 s on 16 vCPUs (AMD EPYC)."]}